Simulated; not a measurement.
{"formula": "MgGa2TiO6", "space_group": "R3", "property": "piezoelectric response", "method": {"name": "r²SCAN, from the Berry phases and stresses of strained cells, the Born charges and the vibrations at Γ, at 0 K", "program": "dft", "known_error": "In our tests of r²SCAN on three crystals like wurtzite, d₃₃ was 2 to 20% from the measured one, and a soft crystal's coefficients, or those whose electrons' and atoms' parts largely cancel, can be much further off."}, "notes": ["The coefficients are the independent ones of one domain, in Voigt's notation, with x along a and y in the plane of a and b. e is for a held strain, and d for a free crystal. Both change sign in the inverted crystal.", "The remaining notes are on the crystal's structure and ground state.", "In a wide-gap oxide of Ti, V, Nb, Ta, Mo or W, the gap in r²SCAN is typically 0 to 15% below the measured edge of absorption, by our tests."], "caution": "Some of these results are doubtful; see the notes after them.", "values": {"largest_longitudinal_e_C_per_m2": 0.8, "largest_longitudinal_d_pC_per_N": 5.3, "largest_shear_d_pC_per_N": 12.1, "size_of_hydrostatic_d_pC_per_N": 0.7, "largest_longitudinal_g_mV_m_per_N": 32.9, "largest_thickness_coupling_k2_percent": 1.2, "largest_shear_thickness_coupling_k2_percent": 5.6, "largest_clamped_film_e31f_C_per_m2": 1.43, "largest_harvesting_figure_GPa": 13.7, "e_C_per_m2": {"e11": -0.8, "e14": 0.48, "e15": -0.11, "e22": -0.03, "e31": 0.18, "e33": 0.07}, "d_pC_per_N": {"d11": -5.2, "d14": 8.8, "d15": -0.8, "d22": -0.6, "d31": 0.3, "d33": 0.0}, "elastic_constants_GPa": {"C11": 357, "C12": 169, "C13": 119, "C33": 330, "C44": 80.6, "C14": 21.3, "C15": 7.2}}, "structure": {"cell": {"a": 5.025, "c": 13.615}, "sites": [["Mg", "3a", 0, 0, 0], ["Ga", "3a", 0, 0, 0.2144], ["Ga", "3a", 0, 0, 0.7078], ["Ti", "3a", 0, 0, 0.5004], ["O", "9b", 0.002, 0.315, 0.1079], ["O", "9b", 0.0445, 0.6803, 0.2713]], "relaxed_in": "r²SCAN", "starting_structure": "a calculated one from the Alexandria database"}, "ground_state": {"method": "r²SCAN", "program": "dft", "energy_above_hull_meV_per_atom": 55, "magnetic_order": "none"}, "notes_on_the_results": {"notes": ["The longitudinal e is largest in size along a, at −0.80 C/m². Of that, −0.29 comes from the electrons with the atoms held, and −0.51 from the atoms' shifts, to which the vibration at 206 cm⁻¹ (73% Ga and 22% O, by kinetic energy) gives −0.32.", "A plate's most nearly longitudinal thickness vibration has a coupling k² of up to 1.2%, with the plate's normal along a. Along it, the static permittivity with the cell held is 16.6, and the stiffness against stretching is 357 GPa. A shear thickness vibration's k² is up to 5.6%, with the normal along (x, y, z) = (0.81, 0.38, 0.44). Its motion is along (x, y, z) = (−0.45, 0.89, 0.08), with an e of 0.81 C/m² in size and a stiffness at zero field of 73.7 GPa. The static permittivity along that normal is 17.0.", "In a film that its substrate holds in the plane, the transverse coefficient e₃₁,f, which is the charge on its faces for a stretch in the plane, is up to 1.43 C/m² in size, with the film's normal along (x, y, z) = (0.99, 0.00, 0.13). With that normal, e₃₁,f is +1.43 C/m² for a stretch along (x, y, z) = (−0.05, 0.91, 0.42), against +0.06 for one across that. Of the +1.43, +0.47 comes from the electrons with the atoms held, and +0.96 from the atoms' shifts, to which the vibration at 206 cm⁻¹ (73% Ga and 22% O, by kinetic energy) gives +0.53. The harvesting figure e₃₁,f²/ε is up to 13.7 GPa, with the normal along (x, y, z) = (0.99, 0.00, 0.12), where the film's relative permittivity is 16.8.", "In size, the largest longitudinal d is 5.3 pC/N, along (x, y, z) = (0.53, 0.85, 0.00). The largest voltage coefficient g of a plate with electrodes on its faces, which is d over the free crystal's permittivity, both along its normal, is 32.9 mV m/N, along (x, y, z) = (0.53, 0.85, 0.00). The largest shear coefficient of any cut is 12.1 pC/N in size, with the field along (x, y, z) = (0.83, 0.45, 0.34), and the shear in a plane that contains the field. The hydrostatic coefficient, which is the polarisation that an equal pressure on all sides gives, is 0.7 pC/N in size. For a field along the polar axis, in whichever sense gives the larger result, the least of the three principal strain coefficients is 0.0 pC/N. That is no further from zero than its error of 0.8 pC/N, so its sign isn't settled."]}, "run_times": {"this_property": ["r²SCAN DFPT Γ-point phonons, permittivity and Born charges with their ground state (10 atoms, 98 k-points, further k-points of its own for the field's response): 32 s on 16 vCPUs (Intel Xeon).", "r²SCAN single point with Berry-phase polarisation, 5 runs (10 atoms, 5×5×5 k-mesh): 6 to 10 s each on 4 vCPUs (AMD EPYC), summing to 41 s.", "Together these used 11 vCPU-minutes."]}}